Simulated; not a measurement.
{"formula": "Na2Se3", "space_group": "Pnma", "property": "point defect", "of": {"defect": "P on Se's site", "site": ["Se", "4c", 0.3813, 0.25, 0.197]}, "method": {"name": "DD-RSH-CAM supercell at one k-point, with the atoms held where r²SCAN left them after a search in PBEsol, and corrected for its size", "program": "VASP 6.6.1, with our DFT code for the band gap and the permittivities, our DFT code for the search for higher spins, and pydefect 0.10.1 for the correction", "known_error": "Four deep acceptors' levels were 0.4 to 1.2 eV deeper than measured."}, "notes": ["Only the nearest neighbours are listed, so longer bonds may be left out."], "caution": "Some of these results are doubtful; see the notes after them.", "values": {"host_band_gap_eV": 1.8, "stable_charges": [1, 0, -1], "transition_levels": [{"charges": "+1/0", "above_valence_band_eV": null, "below_conduction_band_eV": null}, {"charges": "0/-1", "above_valence_band_eV": 1.61, "below_conduction_band_eV": 0.19}]}, "structure": {"cell": {"a": 14.012, "b": 8.409, "c": 4.204}, "sites": [["Na", "8d", 0.1216, 0.0265, 0.2003], ["Se", "4c", 0.0204, 0.25, 0.647], ["Se", "4c", 0.2455, 0.25, 0.843], ["Se", "4c", 0.3813, 0.25, 0.197]], "relaxed_in": "r²SCAN", "starting_structure": "a guess, made by putting other elements into another crystal's structure, and relaxing or resizing it with learned potentials"}, "ground_state": {"method": "r²SCAN", "program": "our DFT code", "energy_above_hull_meV_per_atom": 0, "magnetic_order": "none"}, "notes_on_the_results": {"notes": ["Charges from +1 to −1 were calculated, in a supercell of 80 atoms whose images lie 11.9 Å apart. There, at one mean-value k-point, away from Γ, VASP relaxed eleven defect structures with PBEsol, and then, with r²SCAN, the best at each charge that the defect held. A relaxation stops, often at its first step in the second functional, once it is predicted to gain under 4 meV more in the first or 8 meV in the second, and that gain is counted. One that runs out of steps may have up to 50 meV left. The size correction (after Kumagai and Oba) uses a static permittivity of 6.0 to 18.8 by axis. Of three sites it is on the one that is lowest at a charge of −1, by 0.52 and 0.61 eV in PBEsol. Its other charges were started only there, and on another site its levels may differ.", "VASP then ran DD-RSH-CAM on three of the defect's structures and on the perfect cell, with the atoms held. Those are the states that were stable in r²SCAN or might become so, and the hybrid hasn't tested any other charge. The valence-band top is the perfect cell's highest level, moved by r²SCAN's step from its k-point to the true top, and the gap of 1.8 eV is DD-RSH-CAM's by our DFT code. DD-RSH-CAM's share of exact exchange falls from 100% at short range to 15% at long range, which is the inverse of the crystal's electronic permittivity, and is half way between at 0.4 Å.", "As the Fermi level rises through the gap, the defect's charge goes from +1 to 0, then −1. (0/−1) lies 1.61 eV above the valence-band top and 0.19 eV below the conduction-band bottom.", "At a charge of −1, it has 2 Se at 2.34 Å, where Se had 2 Se at 2.42 Å. At a charge of 0, with one unpaired electron and 57% of the atoms' spin on one P, it has 2 Se at 2.26 Å, where Se had 2 Se at 2.42 Å. At a charge of +1, it has 2 Se at 2.22 Å, where Se had 2 Se at 2.42 Å.", "Where a closed shell's last filled and first empty orbitals lay close in energy and were at least partly localised, our DFT code relaxed it in r²SCAN both without spin and as a triplet. For the charge of +1, where they lay 0.28 eV apart, the triplet puts a hole into the valence band, and so isn't counted as a state of the defect; its total energy is 0.13 eV higher than the closed shell's. With the true, wider gap the defect might hold such a triplet, so the spin at +1 is unsure in r²SCAN. For the charge of −1, where they lay 0.29 eV apart, the triplet lies 0.33 eV higher than the closed shell once the spread carriers have moved with the band edges (0.09 eV higher before). So the spin at −1 is unsure in r²SCAN. Our DFT code then ran DD-RSH-CAM on both spins, each held at its own structure in r²SCAN. In DD-RSH-CAM the triplet at +1 puts a carrier into a band. At the closed shell's structure instead, the triplet puts a carrier into a band. In DD-RSH-CAM the triplet at −1 is 0.26 eV higher than the closed shell. At the closed shell's structure instead, the triplet puts a carrier into a band. No state with opposed spins and no net moment was sought.", "At a charge of +1, DD-RSH-CAM leaves a force of 0.9 eV/Å, net of any in the perfect cell, on an atom, so that state might gain up to some tenths of an eV by relaxing.", "In the study in r²SCAN, the last electron at a charge of −1 is bound hardly more deeply, if at all, than one that traps itself in the perfect crystal, which gains perhaps 0.23 eV with its self-interaction avoided. So it may belong or pass to the host, and that charge may not be stable.", "With two or more holes, this defect may have a lower structure than the search found, since the atoms around it can then bond or move in more ways than were tried. So the values that this is likeliest to change aren't given, and the others are for the structures that were found.", "The remaining notes are on the crystal's structure and ground state.", "Learned potentials relaxed some other structures of this formula and put them higher, and DFT didn't calculate them, so one may still be lower.", "At its size, the gap in r²SCAN is typically 20 to 40% too narrow, by our tests, and can be under half the real one."]}, "run_times": {"this_property": ["Our DFT code, r²SCAN DFPT permittivity and Born charges with their ground state (20 atoms, 48 k-points, further k-points of its own for the field's response): 1.9 min on 16 vCPUs (Intel Xeon).", "Our DFT code, RPA@r²SCAN dielectric matrix at one q-point with its ground state (20 atoms, 2 k-points, 2,067 empty bands, 150 eV screening cutoff): 2.8 min on 16 vCPUs (Intel Xeon).", "Our DFT code, DD-RSH-CAM single point (20 atoms, 32 k-points): 3.1 min on 32 vCPUs (Intel Xeon).", "Our DFT code, DD-RSH-CAM's screened stand-in single point with band energies (20 atoms, 32 k-points, bands at 2 k-points): 3.7 min on 32 vCPUs (Intel Xeon).", "Our DFT code, r²SCAN single point (20 atoms, 30 k-points): 29 s on 4 vCPUs (Intel Xeon).", "Our DFT code, HSE06 single point with band energies (20 atoms, 32 k-points, bands at 2 k-points): 2.7 min on 32 vCPUs (Intel Xeon).", "Our DFT code, r²SCAN single point with band energies (20 atoms, 42 k-points, bands at 4 k-points): 45 s on 4 vCPUs (Intel Xeon).", "Our DFT code, r²SCAN DFPT Γ-point phonons, permittivity and Born charges with their ground state (20 atoms, 48 k-points, further k-points of its own for the field's response): 3.3 min on 16 vCPUs (Intel Xeon).", "Our DFT code, r²SCAN DFPT Γ-point phonons with their ground state (20 atoms, 180 k-points): 4.6 min on 16 vCPUs (Intel Xeon).", "pydefect, finite-size charge corrections, 18 runs: 2 to 4 s each on 4 vCPUs (AMD EPYC), summing to 53 s.", "Our DFT code, r²SCAN relaxation of a supercell's atoms, to compare its spins, 4 runs (80 atoms, 1 k-point): from 73 s (1 step) to 25 min (spin-polarised, 12 steps) on 4 vCPUs (Intel Xeon), summing to 36 min.", "Our DFT code, DD-RSH-CAM single point of a supercell, to compare its spins, 6 runs (80 atoms, 1 k-point): from 2.5 min to 11 min on 4 vCPUs (Intel Xeon), summing to 41 min.", "Its runs, timed or not, include those on the perfect crystal, and the semilocal search for the defect's structures."]}}